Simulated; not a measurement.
{"formula": "CaSn5Se6", "space_group": "C2/m", "property": "Seebeck coefficient against doping and temperature", "of": {"carriers": "holes"}, "method": {"name": "Boltzmann equation at a constant relaxation time, on r²SCAN's bands with spin–orbit coupling and without rVV10", "program": "The DFT code and BoltzTraP2 26.3.1", "known_error": "In our tests on 18 doped crystals with gaps under 1 eV in r²SCAN, it missed 76 measured coefficients by 24 μV/K in the median, and nine in ten by under 100."}, "notes": ["BoltzTraP2 interpolated the bands from 348 k-points that symmetry leaves distinct, and misses further points near the edges by about 4 meV.", "The undoped values hang on the gap, and the coefficient above all on the assumption that electrons and holes have the same relaxation time. At 300 K they hold only for a perfect crystal, since a real one's defects can outnumber so few carriers.", "Each mass is that of one parabolic band with as many holes and the same conductivity or Seebeck coefficient. Those are of the holes alone, and count the undoped crystal's own among them.", "The values without an axis are for grains of all orientations side by side. In so low a symmetry the axes are the conductivity's principal ones, which are found anew at each doping and temperature.", "While one sign of carrier conducts, the coefficient depends on how the relaxation time changes with energy, and not on its length. The second set of values has scattering in proportion to the density of states, which in doped crystals missed measurements by more, nearly always falling short, and sometimes had the wrong sign.", "Doping only moves the Fermi level in the static crystal's bands, which is crude at 10²¹ per cm³. Phonon drag and polarons are left out, and whether the crystal can be so doped or so heated isn't calculated."], "caution": "Some of these results are doubtful; see the notes after them.", "values": {"net_doping_per_cm3": [1e+18, 1e+19, 1e+20, 1e+21], "seebeck_coefficient_microvolt_per_K": {"300 K": [300, 170, 89, 33], "600 K": [158, 292, 162, 63], "900 K": [38, 181, 214, 87]}, "seebeck_coefficient_with_scattering_by_density_of_states_microvolt_per_K": {"300 K": [203, 41, 19, -6], "600 K": [100, 133, 41, 2], "900 K": [22, 83, 75, 12]}, "seebeck_coefficient_by_axis_microvolt_per_K": {"best conducting": {"300 K": [292, 166, 93, 30], "600 K": [185, 294, 165, 58], "900 K": [69, 203, 214, 82]}, "second": {"300 K": [293, 165, 90, 29], "600 K": [166, 289, 161, 56], "900 K": [41, 179, 211, 80]}, "third": {"300 K": [332, 183, 80, 44], "600 K": [96, 290, 160, 80], "900 K": [-15, 143, 221, 105]}}, "conductivity_over_relaxation_time_1e18_per_ohm_m_s": {"300 K": [0.17, 1.5, 12, 71], "600 K": [0.35, 1.3, 11, 68], "900 K": [1.6, 1.9, 9.3, 63]}, "conductivity_over_relaxation_time_by_axis_1e18_per_ohm_m_s": {"best conducting": {"300 K": [0.24, 2.0, 15, 91], "600 K": [0.43, 1.7, 14, 87], "900 K": [1.9, 2.4, 12, 80]}, "second": {"300 K": [0.19, 1.6, 12, 70], "600 K": [0.36, 1.3, 11, 66], "900 K": [1.6, 1.9, 9.4, 60]}, "third": {"300 K": [0.096, 1.0, 7.8, 51], "600 K": [0.25, 0.84, 6.9, 50], "900 K": [1.2, 1.3, 6.2, 47]}}, "undoped_seebeck_coefficient_microvolt_per_K": {"300 K": 20, "600 K": 24, "900 K": 18}, "undoped_seebeck_coefficient_with_scattering_by_density_of_states_microvolt_per_K": {"300 K": 28, "600 K": 30, "900 K": 14}, "undoped_seebeck_coefficient_by_axis_microvolt_per_K": {"best conducting": {"300 K": 38, "600 K": 50, "900 K": 49}, "second": {"300 K": 84, "600 K": 45, "900 K": 21}, "third": {"300 K": -109, "600 K": -48, "900 K": -35}}, "undoped_conductivity_over_relaxation_time_1e18_per_ohm_m_s": {"300 K": 0.0093, "600 K": 0.32, "900 K": 1.6}, "undoped_conductivity_over_relaxation_time_by_axis_1e18_per_ohm_m_s": {"best conducting": {"300 K": 0.012, "600 K": 0.39, "900 K": 1.9}, "second": {"300 K": 0.0096, "600 K": 0.32, "900 K": 1.6}, "third": {"300 K": 0.0064, "600 K": 0.24, "900 K": 1.2}}, "undoped_carriers_of_each_sign_per_cm3": {"300 K": 2.7e+16, "600 K": 1.3e+18, "900 K": 7.9e+18}, "fermi_level_below_the_valence_band_top_eV": {"300 K": [-0.01, 0.07, 0.19, 0.44], "600 K": [-0.09, 0.0, 0.16, 0.42], "900 K": [-0.11, -0.06, 0.11, 0.4]}, "conductivity_mass_in_electron_masses": {"300 K": [0.16, 0.18, 0.24, 0.4], "600 K": [0.22, 0.23, 0.27, 0.42], "900 K": [0.28, 0.28, 0.31, 0.45]}, "seebeck_mass_in_electron_masses": {"300 K": [0.22, 0.34, 0.68, 1.1], "600 K": [0.48, 0.53, 0.74, 1.1], "900 K": [0.7, 0.71, 0.81, 1.0]}, "highest_power_factor_over_relaxation_time_1e10_W_per_m_K2_s": {"300 K": 9.9, "600 K": 31, "900 K": 55}, "doping_at_that_power_factor_per_cm3": {"300 K": 2e+20, "600 K": 3e+20, "900 K": 4e+20}, "seebeck_coefficient_at_that_power_factor_microvolt_per_K": {"300 K": 68, "600 K": 111, "900 K": 134}, "with_a_coefficient_of_at_least_100_microvolt_per_K": {"highest_power_factor_over_relaxation_time_1e10_W_per_m_K2_s": {"300 K": 8.9}, "doping_at_that_power_factor_per_cm3": {"300 K": 7e+19}, "seebeck_coefficient_at_that_power_factor_microvolt_per_K": {"300 K": 101}}, "gap_of_these_bands_eV": 0.22}, "structure": {"cell": {"a": 7.338, "b": 12.709, "c": 7.345, "beta": 109.46}, "sites": [["Ca", "2a", 0, 0, 0], ["Sn", "2d", 0, 0.5, 0.5], ["Sn", "4g", 0, 0.3305, 0], ["Sn", "4h", 0, 0.1631, 0.5], ["Se", "4i", 0.2458, 0, 0.7501], ["Se", "8j", 0.2461, 0.1648, 0.2457]], "relaxed_in": "r²SCAN+rVV10", "starting_structure": "a calculated one from the Alexandria database"}, "ground_state": {"method": "r²SCAN+rVV10", "program": "dft", "energy_above_hull_meV_per_atom": 54, "magnetic_order": "none"}, "notes_on_the_results": {"notes": ["The undoped crystal's own electrons and holes change the coefficient by 10 μV/K or more up to 10¹⁹ per cm³ at 600 K and up to 10¹⁹ at 900 K, and the second set's often at heavier doping and lower temperature too. Those values hang on the gap, and on giving electrons and holes the same relaxation time. r²SCAN usually makes a gap too narrow. HSE06 gives these bands a gap of 0.35 eV.", "The bands have a gap of 0.22 eV, against a gap of 0.27 eV without spin–orbit coupling.", "Within 0.3 eV of their top, the valence bands have maxima at the zone-boundary point k = (0, 1, 0) (one valley), at a point near k = (0.47, 0.7, −0.43) (4 valleys, 0.10 eV lower), at a point near k = (0.62, 0.02, −0.5) (2 valleys, 0.22 eV lower) and at Γ (one valley, 0.23 eV lower). Here k is in the reciprocal axes of the conventional cell. Valleys with a barrier of under 15 meV between them count as one.", "The highest power factor is sought among the dopings of 10¹⁷ to 10²¹ per cm³ that give the coefficient the carriers' own sign, and leave the Fermi level within 0.5 eV of the gap. At 300 K its coefficient is under 100 μV/K in size, so the carriers' own conduction of heat would leave a poor thermoelectric.", "The remaining notes are on the crystal's structure and ground state.", "In r²SCAN+rVV10, a gap as narrow as this crystal's is often half the real one, or less."]}, "run_times": {"this_property": ["r²SCAN single point, 2 runs (12 atoms): 6 s (3×3×3 k-mesh) and 14 s (5×5×5 k-mesh) on 4 vCPUs (AMD EPYC).", "r²SCAN single point with band energies (12 atoms, 84 k-points, bands at 130 k-points): 18 s on 16 vCPUs (AMD EPYC).", "r²SCAN single point with band energies (12 atoms, 84 k-points, bands at 25 k-points): 16 s on 4 vCPUs (AMD EPYC).", "r²SCAN+SOC single point with band energies, 4 runs (12 atoms, 63 k-points): from 25 s (bands at 39 k-points) to 54 s (bands at 177 k-points) on 16 vCPUs, summing to 2.5 min.", "BoltzTraP2, band interpolation and Boltzmann transport (12 atoms, 9 bands, 348 irreducible k-points): 16 s on 4 vCPUs (AMD EPYC).", "BoltzTraP2, band interpolation and search for valleys (12 atoms, 9 bands, 348 irreducible k-points): 11 s on 4 vCPUs (AMD EPYC).", "Together these used 50 vCPU-minutes."]}}